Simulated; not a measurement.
{"formula": "RbCuPu2S4", "space_group": "Cmcm", "property": "band gap", "method": {"name": "HSE06, without phonons or spin–orbit coupling", "program": "dft", "known_error": "We have no test on such magnets, and in our tests on four magnetic dioxides of actinides HSE06 missed the measured gap by 0.3 eV on average."}, "notes": ["Whether the gap is direct is judged in the zone of the magnetic cell, which is twice as large as the crystal's primitive cell and folds its bands.", "Spin–orbit coupling, which is left out, splits a partly filled f shell, and may change this gap markedly.", "The remaining notes are on the crystal's structure and ground state.", "A partly filled 5f shell has several states in r²SCAN, and a calculation can end in one that is up to 0.1 eV per atom above the lowest, with another gap and another ranking of the magnetic orders.", "r²SCAN puts the filled 5f levels of plutonium too high and the empty ones too low, so the real gap may be much wider than r²SCAN's.", "r²SCAN can choose the wrong magnetic order, or give one to a crystal that really has none."], "caution": "The crystal's structure or ground state is in some doubt; see the notes after the results.", "values": {"band_gap_eV": 1.52, "gap_type": "direct", "least_direct_gap_eV": 1.52, "band_gap_with_spin_orbit_eV": null}, "structure": {"cell": {"a": 4.04, "b": 14.091, "c": 13.829}, "sites": [["Rb", "4c", 0, 0.1067, 0.25], ["Cu", "4c", 0, 0.8349, 0.25], ["Pu", "8f", 0, 0.3673, 0.0593], ["S", "4a", 0, 0, 0], ["S", "4c", 0, 0.424, 0.25], ["S", "8f", 0, 0.2574, 0.6113]], "relaxed_in": "r²SCAN", "starting_structure": "a calculated one from the Alexandria database"}, "ground_state": {"method": "r²SCAN", "program": "dft", "energy_above_hull_meV_per_atom": 0, "band_gap_eV": 0.49, "band_gap_with_spin_orbit_eV": 0.41, "magnetic_order": "antiferromagnetic"}, "notes_on_the_results": {"notes": ["HSE06 with spin–orbit coupling isn't set up here for magnets. The change that the coupling makes in r²SCAN would leave a gap of 1.44 eV, but what it does to this partly filled shell there needn't hold in HSE06.", "The remaining notes are on the crystal's structure and ground state.", "The ground state's moments on plutonium are the spins alone, without the orbital moments that spin–orbit coupling brings. The real moments on plutonium, and their order, may be quite different, or they may vanish.", "The ground state's band edges weren't searched for again with spin–orbit coupling, so its gap with that may be too wide."]}, "run_times": {"this_property": ["HSE06 single point with band energies, 2 runs (32 atoms, 12 k-points, bands at 8 k-points, spin-polarised): 36 to 37 min each on 32 vCPUs (Intel Xeon).", "PBEsol+U single point, 2 runs (32 atoms, 4 k-points, spin-polarised): 1.9 to 2.3 min each on 4 vCPUs (Intel Xeon).", "PBEsol+U search for the lowest filling of the orbitals (32 atoms, 4 k-points, spin-polarised, light settings): 13 min on 4 vCPUs (Intel Xeon).", "Together these used 40 vCPU-hours."]}}